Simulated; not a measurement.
{"formula": "LiTeO2Br", "space_group": "P2_1/m", "property": "Bader charges", "method": {"name": "r²SCAN+rVV10, with Bader's analysis of the density", "program": "our DFT code", "known_error": "In our tests on over 100 crystals, our DFT code's and VASP's mean charges of an element differed by 0.01 e in the median, and by about 0.3 e at most, in perchlorates, where our DFT code's match a calculation with all the electrons."}, "notes": ["Sites are numbered by element in the order of the structure's list, and are given only where an element's atoms differ by 0.05 e or more.", "A Bader charge is not an oxidation state: in a salt it's usually smaller, and in an alloy it also counts how the atoms share the space.", "Our own script averages the atoms' charges, and gives any maximum of the density on a bond between two like atoms of a non-metal or metalloid to those atoms.", "The values leave out spin–orbit coupling.", "The remaining notes are on the crystal's structure and ground state.", "The gap in r²SCAN+rVV10 is typically 20 to 30% too narrow, by our tests."], "structure": {"cell": {"a": 6.041, "b": 3.99, "c": 7.105, "beta": 95.04}, "sites": [["Li", "2e", 0.1032, 0.25, 0.4013], ["Te", "2e", 0.1795, 0.25, 0.8847], ["Br", "2e", 0.5067, 0.25, 0.2877], ["O", "2e", 0.0046, 0.25, 0.6578], ["O", "2e", 0.9351, 0.25, 0.0715]], "relaxed_in": "r²SCAN+rVV10", "starting_structure": "a calculated one from the Alexandria database"}, "values": {"mean_charges_e": {"Li": 0.91, "Te": 2.3, "Br": -0.65, "O": -1.28}, "charges_of_unlike_sites_e": {"O1": -1.32, "O2": -1.24}, "mean_basin_volumes_Å3": {"Li": 3.5, "Te": 16.6, "Br": 34.9, "O": 15.1}}, "ground_state": {"method": "r²SCAN+rVV10", "program": "our DFT code", "energy_above_hull_meV_per_atom": 0, "magnetic_order": "none"}, "run_times": {"this_property": ["Our DFT code, r²SCAN+rVV10 single point with Bader charges (10 atoms, 240 k-points): 7 s on 16 vCPUs (Intel Xeon)."]}}